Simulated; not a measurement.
{"property": "capture of carriers at a defect's level", "host": "Hf₀.₅Zr₀.₅O₂ in hafnia's polar orthorhombic form, with Hf and Zr in alternate (001) planes", "formula": "HfZrO4", "space_group": "Pc", "defect": "La on a site of Hf next to La on a site of Zr", "symbol": "La_Hf–La_Zr", "level": "(-1/-2)", "series": ["Capture at the levels of La_Hf–La_Zr in Hf₀.₅Zr₀.₅O₂ in hafnia's polar orthorhombic form, with Hf and Zr in alternate (001) planes", "Capture at the (-1/-2) level of La_Hf in Hf₀.₅Zr₀.₅O₂ in hafnia's polar orthorhombic form, with Hf and Zr in alternate (001) planes, alone and with a neighbouring defect", "Capture at the (-1/-2) level of La_Zr in Hf₀.₅Zr₀.₅O₂ in hafnia's polar orthorhombic form, with Hf and Zr in alternate (001) planes, alone and with a neighbouring defect"], "method": "Every value is calculated by DFT, and not measured, in our plane-wave PAW DFT code. Each is under its method's name: the screened hybrid HSE06; DD-r²SCAN, which is r²SCAN with a share of 1/ε∞ = 0.205 of unscreened exact exchange; the middle-range hybrid HISS; or plain r²SCAN, whose gap is too narrow. The cell has 144 sites, on r²SCAN's lattice, with one mean-value k-point and smooth cutoffs centred on 510 eV (HSE06 and HISS) and 540 eV (DD-r²SCAN and r²SCAN). Each charge's start came from a search of many sites, shapes and spins in r²SCAN and HSE06, on an earlier build. HSE06 relaxed those starts. To find two states that a downhill path joins, one charge's structure is then given the other charge and relaxed. Each method relaxed both states at those spins, and followed each along the line through the minima, with closed shells kept unpolarised. Lower electronic states were searched for at both minima's structures, and not at the other points. The points take a looser SCF tolerance than the default, which moved a test's energy by under 0.2 meV. Where the carrier leaves its orbital on the defect, the difference of the two curves is extended as a straight line. Levels have Kumagai and Oba's correction (Phys. Rev. B 89, 195205), and count from that method's own band edges. The ions beyond the cell are added, as a second vibration that a point charge displaces, to the relaxation energies, Huang–Rhys factors, light, barriers and cross-sections. Cross-sections follow Alkauskas, Yan and Van de Walle (Phys. Rev. B 90, 075202), on each method's anharmonic curves. All take HSE06's electron–phonon coupling with the bands within 26 meV of the edge, uncorrected for the cell's charge, and a point charge's Sommerfeld factor at HSE06's harmonic mean mass. That analysis is by our own code. There is no spin–orbit coupling, dispersion term, vibrational entropy or narrowing of the gap by vibrations.", "lab_check": {"result": "This kind missed most of the marks that were set before it was compared with measurements. Only its levels passed. The figures are HSE06's, mostly for Si, Ge and GaN, and no gate oxide or silicon nitride was checked.", "levels": "Passed in HSE06 and DD-r²SCAN, and missed in the other two. 55 of 57 were found, and missed by 0.13 eV on average (10% of the gap), and by up to 0.67. DD-r²SCAN's missed by 0.13, HISS's by 0.18 and r²SCAN's by 0.28. Differences within a host missed by 0.14 eV, which is 90% of their mean size, though those over 0.2 eV had the right sign in 93% of pairs. The only three in oxides (Ga₂O₃ and ZnO) were all about 0.4 eV too shallow (34 to 71% of their depth). HSE06's gaps of GaN and AlN are 8% too narrow, and the other hybrids' 5 to 16% too wide. Oxides' gaps may be further off.", "relaxation_energies": "Missed. 20 were too large by 0.17 eV on average (53% of the measured mean), as an offset and not a factor, and the other hybrids' were larger still. In GaN about 0.07 eV of that comes from how the measured ones are defined. Changes within a host were good to 28%, and those over 0.1 eV had the right sign in 96% of pairs. Ten phonon energies were 37% too low, largely as they leave out the ions beyond the cell.", "light": "Missed. All 16 energies were too low, by 0.45 eV on average (17%; DD-r²SCAN's missed by 12% and HISS's by 11%) and by up to 1.3 in ZnO, though changes over 0.2 eV within a host all had the right sign. Ten widths in GaN were within 11% on average, but their order was unreliable.", "cross_sections": "Missed badly. 30 of 44 got a value. The 16 that release under three times their relaxation energy were off by a median factor of 10, and by up to 10⁵. The other 14 were off by a median factor of about 6,000, and by up to 10¹⁰ or more, nearly all too low, as were all 7 at attractive centres.", "barriers": "Missed. The cross-sections' own had a value for only 11, which missed by 0.02 eV on average, or as much as their size. Of the 16 classical barriers on the curves, 8 were under 0.1 eV, and the rest were 0.12 to 2.3 eV. So a high barrier or a small cross-section here doesn't show that the real capture is slow."}, "known_error": "A random sample, of 69 levels of 25 defects, was repeated in HSE06 in a cell about twice as large, at one k-point. In gaps over 2 eV the levels moved by 0.3% of the gap on average, the relaxation energies by 1.5% of their mean and the barriers by 5% of theirs. In narrower gaps those were 1.3%, 7% and 27%, the last mostly in a few cases. Cross-sections typically moved under twofold, but at worst by over 10⁵ (in Ge). By the later, fuller set of those repeats, about one in nine distances between the minima, and one in seven Huang–Rhys factors, moved by 10% or more. Searching 26 crossings in all coordinates changed their barriers by about 20% of their mean, and lowered 5 by over 0.1 eV. In a small cell, VASP's HSE06 repeated 172 sums of the two relaxation energies to 0.3% of their mean in the wider gaps, and to 0.5% in the narrower. In one more it ended in another electronic state, and was 55% higher. A barrier that rests on an extended curve is rough. Searching 61 defects again, with three times the random moves, found a lower state at 7 of their 183 stable charges (4%).", "definitions": "Q is the mass-weighted distance along the straight line from the higher charge's minimum (x = 0) to the lower's (x = 1). A charge's relaxation energy is its energy at the other's structure above its own minimum. Its phonon energy is from the cell's curvature along Q about that minimum, and its Huang–Rhys factor counts the phonons in its relaxation. A barrier on the curves is the least classical energy at which the two states meet, with the carrier at its band's edge. Tunnelling or a crossing off the line can make a real activation energy far lower, and a repulsive centre's field adds to it. Marcus's is (released − λ)²/4λ, for the mean relaxation energy λ, where the two are within twofold. A capture is inverted if it releases more than the final charge's relaxation energy. Light's energies are vertical ones, between the level and that band's edge. They're given where they lie in the gap and both charges keep the carrier on the defect, and don't show that it glows. A width is at half height, for a Gaussian. It takes one vibration along the line for all those in the cell, and so is narrower than they would give wherever soft and stiff ones both take part. A cross-section is for direct capture by many phonons alone, into one final structure, and is the coefficient over √(3kT/m), with the density-of-states mass. It leaves out capture through excited or hydrogen-like states, other vibrations, Auger capture and light, so a real one can be far larger. The carrier is taken to be in its band, though many oxides trap holes by themselves. A host's atom between the sites, with an empty site beside it, has sometimes just swung aside by about 1 Å, with its bonds whole. A small v is a vacancy.", "notes_with_values_in_HSE06_unless_they_name_another_method": ["In this host HSE06 traps a hole with no defect, about 0.35 eV from its band's edge. So a defect binds one only by as much as its level is deeper than that.", "Some of these results are doubtful; see the notes after them."], "band_gap_eV": {"HSE06": 5.62, "DD-r²SCAN": 6.33, "HISS": 6.49, "r²SCAN": 4.47}, "level_above_valence_band_eV": {"HSE06": 0.91, "DD-r²SCAN": 1.27, "HISS": 1.32, "r²SCAN": 0.31}, "distance_between_the_minima_u½Å": {"HSE06": 3.23, "DD-r²SCAN": 3.3, "HISS": 3.42, "r²SCAN": 2.89}, "longest_move_of_an_atom_Å": {"HSE06": 0.28, "DD-r²SCAN": 0.27, "HISS": 0.25, "r²SCAN": 0.23}, "part_of_each_relaxation_energy_from_ions_beyond_the_cell_eV": 0.29, "states": [{"charge": -1, "net_spin_μB": 1, "structure_in_HSE06": "One La lies on a 7-fold site of Hf, with 8 O at 2.21 to 3.02 Å. One La lies on a 7-fold site of Zr, with 8 O at 2.22 to 3.00 Å. Those two atoms are 3.57 Å apart.", "relaxation_is_a_rough_one_from_an_extended_curve_in": "HSE06 and r²SCAN", "relaxation_energy_eV": {"HSE06": 1.09, "DD-r²SCAN": 1.1, "HISS": 1.29, "r²SCAN": 0.78}, "phonon_energy_meV": {"HSE06": 28, "DD-r²SCAN": 28, "HISS": 28, "r²SCAN": 24}, "Huang_Rhys_factor": {"HSE06": 32.0, "DD-r²SCAN": 32.0, "HISS": 39.0, "r²SCAN": 24.0}}, {"charge": -2, "net_spin_μB": 0, "structure_in_HSE06": "One La lies on a 7-fold site of Hf, with 8 O at 2.22 to 2.98 Å. One La lies on a 7-fold site of Zr, with 8 O at 2.22 to 3.02 Å. Those two atoms are 3.58 Å apart.", "relaxation_energy_eV": {"HSE06": 1.51, "DD-r²SCAN": 1.53, "HISS": 1.55, "r²SCAN": 1.19}, "phonon_energy_meV": {"HSE06": 30, "DD-r²SCAN": 30, "HISS": 30, "r²SCAN": 29}, "Huang_Rhys_factor": {"HSE06": 44.0, "DD-r²SCAN": 44.0, "HISS": 45.0, "r²SCAN": 34.0}}], "electron_capture": {"reaction": "La_Hf–La_Zr(-1) + e⁻ → La_Hf–La_Zr(-2)", "centre": "repulsive", "energy_released_eV": {"HSE06": 4.71, "DD-r²SCAN": 5.07, "HISS": 5.18, "r²SCAN": 4.16}, "Marcus's_barrier_eV": {"HSE06": 2.23, "DD-r²SCAN": "over 2.5", "HISS": 2.49, "r²SCAN": "over 2.5"}, "emitted_light_eV": {"HSE06": 3.2, "DD-r²SCAN": 3.54, "HISS": 3.63, "r²SCAN": 2.97}, "its_width_at_0_K_eV": {"HSE06": 0.62, "DD-r²SCAN": 0.61, "HISS": 0.59, "r²SCAN": 0.57}, "absorbed_light_that_frees_the_carrier_eV": {"DD-r²SCAN": 6.17, "HISS": 6.47}, "doubts_on_the_cross_section": "In HSE06 the capture releases over three times its relaxation energy, where one vibration gives far too little, and other routes usually take over.", "direct_multiphonon_cross_section_at_300_K_cm²": {"HSE06": "under 1e-24", "DD-r²SCAN": "under 1e-24", "HISS": "under 1e-24", "r²SCAN": "under 1e-24"}, "in_HSE06": {"coupling_eV_per_u½Å": 0.01, "coupling_taken_at": "La_Hf–La_Zr(-1)", "Sommerfeld_factor_at_300_K": 0.015}}, "hole_capture": {"reaction": "La_Hf–La_Zr(-2) + h⁺ → La_Hf–La_Zr(-1)", "centre": "attractive", "energy_released_eV": {"HSE06": 0.91, "DD-r²SCAN": 1.27, "HISS": 1.32, "r²SCAN": 0.31}, "barrier_rests_on_an_extended_curve_in": "HSE06, DD-r²SCAN and r²SCAN", "barrier_on_the_curves_eV": {"HSE06": 0.01, "DD-r²SCAN": 0.0, "HISS": 0.0, "r²SCAN": 0.08}, "Marcus's_barrier_eV": {"HSE06": 0.03, "DD-r²SCAN": 0.0, "HISS": 0.0, "r²SCAN": 0.12}, "emitted_light_eV": {"DD-r²SCAN": 0.16}, "absorbed_light_that_frees_the_carrier_eV": {"HSE06": 2.42, "DD-r²SCAN": 2.79, "HISS": 2.86, "r²SCAN": 1.5}, "doubts_on_the_cross_section": "A value over 1.7e-14 cm² passes what s-wave scattering allows at 300 K, so it only shows that the capture is very fast.", "direct_multiphonon_cross_section_at_300_K_cm²": {"HSE06": 6.7e-13, "DD-r²SCAN": 9.5e-13, "HISS": 1.1e-12, "r²SCAN": 4.9e-14}, "its_range_among_the_hybrids_in_decades": 0.2, "in_HSE06": {"coupling_eV_per_u½Å": 0.039, "coupling_taken_at": "La_Hf–La_Zr(-1)", "Sommerfeld_factor_at_300_K": 18.0, "coefficient_at_300_K_cm³_per_s": 4.9e-06, "cross_section_cm²": {"150 K": 1.5e-12, "450 K": 4.1e-13}, "its_activation_energy_near_300_K_eV": -0.03}}, "agreement_between_methods": {"the_level_lies": {"in the gap's lower half": "HSE06, DD-r²SCAN, HISS and r²SCAN"}, "the_lower_barrier_on_the_curves_is": {"the hole's": "HSE06, DD-r²SCAN, HISS and r²SCAN"}, "the_electron's_capture_is": {"inverted": "HSE06, DD-r²SCAN, HISS and r²SCAN"}, "the_hole's_capture_is": {"not inverted": "HSE06 and r²SCAN", "inverted": "DD-r²SCAN and HISS"}, "range_of_λ_among_the_hybrids_as_percent_of_its_mean": 9}, "atoms_in_HSE06": {"orbital_that_takes_the_carrier": "By Löwdin's projections at x = 0.5 and one k-point, which can make like atoms differ, it has 45% on O15 (mostly p) and 32% on O12 (mostly p), and 6% on the half of the atoms that is furthest from the defect.", "bonds_and_near_distances_that_change_most_Å_from_-1_to_-2": ["O12–O15 2.26 → 2.65", "O12–La1 2.570 → 2.403", "O15–Zr2 2.260 → 2.126", "O15–Hf2 2.137 → 2.046", "Zr1–O14 2.204 → 2.294", "Hf1–O17 2.126 → 2.213", "O13–Hf1 2.234 → 2.318"], "columns": "atom | place at x = 0, in Å from the defect's middle | move to x = 1, in Å | moments at x = 0 and 1, in μB | Bader charges likewise", "nearest_atoms": ["O1 | -0.79 3.10 0.41 | -0.05 -0.01 -0.03 | 0.00 0.00 | -1.36 -1.36", "O2 | 0.76 -3.11 -2.16 | 0.00 -0.01 0.01 | 0.00 0.00 | -1.36 -1.36", "O3 | -1.35 0.07 2.61 | -0.01 -0.01 0.02 | 0.01 0.00 | -1.36 -1.37", "O4 | 1.51 -0.11 -0.03 | -0.03 -0.03 0.02 | 0.00 0.00 | -1.38 -1.38", "O5 | 0.74 2.22 3.31 | -0.01 -0.01 0.03 | 0.00 0.00 | -1.35 -1.35", "O6 | -0.81 -2.22 0.80 | 0.00 -0.01 0.01 | 0.00 0.00 | -1.37 -1.37", "O7 | -2.06 -2.29 -2.16 | 0.00 0.00 0.00 | 0.00 0.00 | -1.35 -1.35", "O8 | -1.66 0.11 -0.02 | -0.01 -0.01 0.00 | 0.00 0.00 | -1.36 -1.37", "O9 | -1.34 0.28 -2.66 | 0.00 0.00 0.00 | 0.00 0.00 | -1.39 -1.39", "O10 | 1.51 -0.06 -2.69 | 0.00 0.02 0.01 | 0.00 0.00 | -1.38 -1.38", "O11 | 1.46 -0.27 2.60 | 0.00 0.00 0.01 | 0.00 0.00 | -1.37 -1.37", "O12 | 2.26 2.33 0.41 | -0.27 0.03 -0.05 | 0.39 0.00 | -1.12 -1.36", "Zr1 | 2.56 1.17 -1.37 | -0.06 0.05 0.06 | 0.00 0.00 | 2.74 2.74", "Hf1 | 2.78 4.04 1.28 | 0.02 -0.13 -0.06 | -0.01 0.00 | 2.74 2.75", "O13 | 1.19 4.88 -0.04 | -0.03 0.04 -0.03 | 0.00 0.00 | -1.39 -1.39", "O14 | 4.09 0.16 -2.61 | 0.00 0.01 0.00 | 0.00 0.00 | -1.38 -1.39", "O15 | 4.46 2.83 0.50 | 0.12 0.07 0.00 | 0.52 0.00 | -1.05 -1.38", "O16 | 7.07 2.20 0.44 | 0.08 -0.02 0.00 | 0.03 0.00 | -1.37 -1.38", "Hf2 | 5.46 1.08 1.22 | -0.02 0.10 -0.02 | 0.00 0.00 | 2.77 2.77", "O17 | 4.03 5.27 2.49 | 0.00 -0.02 0.00 | 0.00 0.00 | -1.39 -1.39", "Zr2 | 5.09 3.89 -1.39 | 0.01 -0.03 0.07 | 0.00 0.00 | 2.73 2.73"]}, "curves_in_HSE06": {"columns": "x | Q in u½Å | the cell's energy in eV above its own minimum, of La_Hf–La_Zr(-1) | of La_Hf–La_Zr(-2). Brackets mark a point that the curve leaves out, as one charge's electrons are changing their state there or before it, and a dash one that wasn't obtained.", "points": ["-1.40 | -4.53 | 2.633 | (7.857)", "-1.07 | -3.47 | 1.430 | 5.795", "-0.74 | -2.38 | 0.626 | 3.947", "0.00 | 0.00 | 0.000 | 1.227", "0.25 | 0.81 | 0.060 | 0.677", "0.50 | 1.62 | 0.225 | 0.296", "0.75 | 2.43 | 0.468 | 0.073", "1.00 | 3.23 | (0.707) | 0.000", "1.35 | 4.35 | (0.852) | 0.136", "1.73 | 5.59 | – | 0.597", "2.12 | 6.84 | – | 1.400", "2.52 | 8.16 | – | 2.602"]}, "host_crystal": {"primitive_cell_Å": ["0.0000 5.0511 0.0000", "-0.0077 0.0000 5.0781", "5.2654 0.0000 -0.0080"], "supercell_matrix": [[-2, 1, -1], [1, -2, -1], [-1, -2, 1]], "nearest_image_Å": 12.5, "means_over_directions_in_r²SCAN": {"optical_permittivity": 4.88, "static_permittivity": 23.6, "mean_longitudinal_optical_phonon_meV": 83}, "masses_of_one_band_and_valley_in_HSE06": {"electron": {"density_of_states": 1.8, "harmonic_mean": 1.8}, "hole": {"density_of_states": 2.5, "harmonic_mean": 1.7}}}, "notes_on_the_results": {"notes_with_values_in_HSE06_unless_they_name_another_method": ["La_Hf–La_Zr(-1) is never the lowest charge (a negative U), by at least 0.29 eV: 0 and -2 are equal at 1.17 eV from the valence band's edge.", "This La_Hf–La_Zr(-2) lies 0.02 eV above the lowest that was found at that charge. The level between the two charges' lowest states is at 0.88 eV from the valence band's edge.", "In the search for starts this pair at -2 lay above its separated parts at every Fermi level, so there it isn't bound, and would last only while they can't move.", "In DD-r²SCAN the carrier changes its orbital on the defect between the minima. The curves keep to one orbital, so barriers beyond that change are less sure."]}, "run_times": ["HSE06 relaxation and search for lower electronic states in our DFT code, 3 runs (144 atoms): 29 to 39 s each on one H100.", "HSE06 in our DFT code: both charges' relaxations, the points of both curves, and the searches for lower electronic states (144 atoms): 214 s on one H100.", "HSE06 relaxation of the perfect supercell, and band edges in the primitive cell, in our DFT code (144 atoms): 24 s on one H200.", "HSE06 electron–phonon couplings with the band edges in our DFT code (144 atoms): 144 s on one H100.", "DD-r²SCAN in our DFT code: both charges' relaxations, the points of both curves, and the searches for lower electronic states (144 atoms): 276 s on one H100.", "DD-r²SCAN relaxation of the perfect supercell, and band edges in the primitive cell, in our DFT code (144 atoms): 24 s on one H200.", "HISS in our DFT code: both charges' relaxations, the points of both curves, and the searches for lower electronic states (144 atoms): 323 s on one H100.", "HISS relaxation of the perfect supercell, and band edges in the primitive cell, in our DFT code (144 atoms): 34 s on one H200.", "r²SCAN in our DFT code: both charges' relaxations, the points of both curves, and the searches for lower electronic states (144 atoms): 817 s on 32 vCPUs (Intel Xeon 6975P-C).", "r²SCAN relaxation of the perfect supercell, and band edges in the primitive cell, in our DFT code (144 atoms): 17 s on 32 vCPUs (AMD EPYC)."]}